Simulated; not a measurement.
{"formula": "NdSF", "space_group": "P4/nmm", "property": "point defect", "of": {"defect": "interstitial H"}, "method": {"name": "HSE06 supercell at one k-point, with the atoms held where r²SCAN left them after a search in PBEsol, and corrected for its size", "program": "VASP 6.6.1, with our DFT code for the band gap and the permittivities, and pydefect 0.10.1 for the correction", "known_error": "Hydrogen's levels were 0.09 eV from measured ones on average in eight semiconductors."}, "notes": ["Charges from +1 to −1 were calculated, in a supercell of 48 atoms whose images lie 10.5 Å apart. There, at one mean-value k-point, away from Γ, VASP relaxed eleven defect structures with PBEsol, and then, with r²SCAN, the best at each charge that the defect held. A relaxation stops, often at its first step in the second functional, once it is predicted to gain under 4 meV more in the first or 8 meV in the second, and that gain is counted. One that runs out of steps may have up to 50 meV left. The size correction (after Kumagai and Oba) uses a static permittivity of 13.6 to 15.6 by axis.", "Only its likeliest places were calculated, so a lower one may have been missed. Only the nearest neighbours are listed, so longer bonds may be left out.", "A shallow level's depth isn't the hybrid's own, since the model takes its mass and permittivity from the study in r²SCAN.", "The remaining notes are on the crystal's structure and ground state.", "Nd is calculated as trivalent, with its 4f electrons held in the core, so their moment and levels are left out. Its PAW file is pslibrary's, regenerated with an added f projector that was set by agreement with VASP.", "The gap in r²SCAN is typically 20 to 30% too narrow, by our tests."], "caution": "Some of these results are doubtful; see the notes after them.", "structure": {"origin_choice": 2, "cell": {"a": 3.946, "c": 6.935}, "sites": [["Nd", "2c", 0.25, 0.25, 0.2281], ["S", "2c", 0.25, 0.25, 0.6487], ["F", "2a", 0.75, 0.25, 0]], "relaxed_in": "r²SCAN", "starting_structure": "a measured one from the Crystallography Open Database"}, "values": {"host_band_gap_eV": 2.16, "stable_charges": [1, 0], "transition_levels": [{"charges": "+1/0", "above_valence_band_eV": 2.13, "below_conduction_band_eV": 0.02, "kind": "shallow donor"}]}, "ground_state": {"method": "r²SCAN", "program": "our DFT code", "energy_above_hull_meV_per_atom": 0, "magnetic_order_without_4f_moments": "none"}, "notes_on_the_results": {"notes": ["VASP then ran HSE06 on three of the defect's structures and on the perfect cell, with the atoms held. Those are the states that were stable in r²SCAN or might become so, and the hybrid hasn't tested any other charge. The valence-band top is the perfect cell's highest level, moved by r²SCAN's step from its k-point to the true top, and the gap of 2.2 eV is HSE06's by our DFT code. The 4f electrons of Nd are held in the core, so any band edge, level or trapping that they would bring is left out.", "As the Fermi level rises through the gap, the defect's charge goes from +1 to 0. (+1/0) is shallow: no deeper state of its electron was found, and a hydrogen-like model with a calculated band mass of 0.4 free-electron masses binds it by roughly 0.024 eV. No negative state was found to be stable in the gap (though the crossing (+1/−1) lies only 0.18 eV inside the conduction band).", "Counting from the valence-band top, the study from r²SCAN's energies, in the same gap, has (+1/0) shallow, about 0.024 eV from the conduction-band bottom by a hydrogen-like model.", "At a charge of +1, it has 1 S at 1.46 Å.", "In HSE06 some of the charge is in a band at a charge of 0, so that state is left out.", "These further numbers aren't settled. A state at a charge of 0 isn't counted, since some of the charge is in a band. If it is counted, then by HSE06's own states, at +1, 0 and −1, (+1/0) lies 0.41 eV inside the conduction band. The energy of so spread an electron depends on the cell. At its one k-point, the perfect crystal's lowest empty level lies 0.76 eV above the conduction-band bottom, and the electron gains up to 0.15 eV by exchange with itself."]}, "run_times": {"this_property": ["Our DFT code, r²SCAN single point (6 atoms, 96 k-points): 5 s on 4 vCPUs (Intel Xeon).", "Our DFT code, HSE06 single point with band energies (6 atoms, 108 k-points, bands at 2 k-points): 45 s on 16 vCPUs (Intel Xeon).", "Our DFT code, r²SCAN single point with band energies (6 atoms, 216 k-points, bands at 4 k-points): 6 s on 4 vCPUs (Intel Xeon).", "Our DFT code, r²SCAN DFPT Γ-point phonons, permittivity and Born charges with their ground state (6 atoms, 128 k-points, 128-point k-mesh for the field's response in a reduced basis, 1,008-point k-mesh for the sum of the electric susceptibility): 4.0 min on 4 vCPUs (Intel Xeon).", "pydefect, finite-size charge corrections, 13 runs: 1 to 3 s each on 4 vCPUs (AMD EPYC), summing to 28 s.", "Its runs, timed or not, include those on the perfect crystal, and the semilocal search for the defect's structures."]}}